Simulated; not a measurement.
{"film": "amorphous In–Si oxide (In:Si = 5:1)", "defect": "an oxygen vacancy", "series": "Oxygen vacancies in amorphous In–Si oxide (In:Si = 5:1), from site to site", "method": "Plane-wave PAW DFT in our DFT code, at the one k-point (¼, ¼, ¼) and at the film's own fixed lattice. r²SCAN found the structures, with the middle of a smooth cutoff at 330 eV in the searches and then at 540 eV. HSE06, DD-PBE0 and HISS are single points at those structures, at 510 eV. DD-PBE0 has 1/ε∞ = 0.274 of exact exchange, by the film's calculated ε∞, and HISS is a double range-separated hybrid. An even number of electrons was relaxed without spin, and then tested for a lower magnetic state in r²SCAN, but in the hybrids only at saddles with a narrow gap. \"HSE06, relaxed\" is no single point, but has each structure converged again in HSE06. At each charge DFT relaxed starting structures about the site, and for a full shell that stayed there a learned potential proposed more. The lowest form at the site was taken, which needn't be the lowest in the cell. Where hops were searched, it then settled, step by step, into any lower minimum that it reaches with its electrons kept, either over less than 0.2 eV or, if that minimum is no hop away, by a way no higher than its lowest hop. Values are for the settled form unless they say otherwise. A vacancy lies at that O site of the perfect film which is left over when all O are matched to those by the least movement, so it can move while trapped electrons stay on some of the same metals. An ionised one often settles at another site, and its main level then includes that move. Annealing, which wasn't done, would let an ionised one find lower sites and the glass close up further about it, and so raise its levels. Where no other start held two electrons, some moved metals or an O by 1 to 3 Å to make room for them, and how fast such a form arises is unknown. A formation energy has the Fermi level at the conduction edge, counts O from ½O₂ and H from ½H₂ at rest, and has Kumagai and Oba's correction for a charge's images. A level (q/q′) is the Fermi level at which those charges tie. Levels are counted from the same method's conduction edge in the perfect cell, with its atoms at rest, so a negative one is in the gap and a positive one in the band. That edge is at Γ, from a 2×2×2 mesh. Electrons that spread over more than a quarter of the atoms are the band's, and give no value. Atoms' shares and charges, lengths and harmonic wavenumbers are r²SCAN's. A free energy adds the ideal gas and three modes for each atom that comes or goes, and no other change in the film's vibrations or edges. To see whether the glass itself had relaxed, each full shell's form was undone, with any missing O put back in the best of up to 25 holes. A form one hop away wasn't, and may include such a gain. It's the end of one of the lowest few hops, and others may end lower. A metal counts as bonded to O and to H within 2.65 and 2.45 Å for In and 2.15 and 1.95 Å for Si. A bond to O is broken or made if it passes that by 0.15 Å on both sides. Coordinates are in Å from the O, the vacant site, the H or the middle of two H.", "film's_making": "The film is modelled by 6 cubic and periodic cells of 155 atoms, with no surface and no hydrogen of their own. They're fully oxidised (In at +3, Si at +4), so no cation dopes them, and they have no carriers. A learned potential cooled each from a melt, at 30 K/ps from 1,900 to 700 K, at no pressure. Its cations began mixed at random, and cells so small can't show whether they would separate. r²SCAN relaxed the cells to zero pressure, though a cube keeps a shear stress, mostly of 1 to 2 GPa, and aged them: it put a vacancy (neutral, and +2) or a proton at each O, or a hydride beside each metal atom, relaxed, undid that and relaxed again, and kept forms that were over 0.04 eV lower with no O–O or metal–metal bond. A wider search can still find lower ones. A sputtered or ALD film isn't made so, and its structure may differ.", "known_errors": "A random sample of defects was repeated, across some tens of amorphous oxides of In or Sn with various other cations. At the same structures, 34 r²SCAN levels differed in VASP by 0.03 eV, and 70 formation energies by 0.05 (root mean squares; 2 and 4% of the gap). From each method's conduction edge, 136 levels lay on average 0.53 eV higher in r²SCAN than in the RPA with G₀W₀'s edge, and 0.38 higher in HSE06 (20 and 14% of G₀W₀'s gap). DD-PBE0's and HISS's differed from the RPA's by 2 and 4% of it (root mean squares), though their gaps are 19 and 23% wider. None of those was a one-electron level, or that of a hydroxyl's own search. The following tests are of the same methods in amorphous In–Ga–Zn oxides, and not in this film. At 34 sites r²SCAN's search was repeated with twice the effort and another seed. Of their 60 forms, 49 kept their energy within 0.05 eV. Seven came out lower, by up to 0.4 eV (about 30% of r²SCAN's gap), and four higher, by up to 0.75. Forms in five compositions were relaxed again in cells eight times as large, in r²SCAN at the lower cutoff and with no new search. Some bare vacancies then gave their electrons to the band, and fell by 0.4 to 1.5 eV (30% of r²SCAN's gap or more), so the small cell can hold forms that a film wouldn't. They were all three neutral ones whose filled level lay within 0.3 eV of the conduction edge, three of 13 from there to 0.7, and seven of nine at +1 within 0.6, but none of 13 deeper forms. With electrons kept at the defect, 39 levels moved by 0.05 eV (root mean square; 4% of that gap), and 81 formation energies by 0.06, but 20 others, in which more than five atoms move over 0.5 Å, by 0.18 (15%). Where the ionised vacancy barely stays at its site, how far it settles depends on the search. ", "lab_check": "Nothing that this method gives for defects in this film has been checked against measurements. Against six measured amorphous oxides with Sn or Mg, HSE06's gaps were on average 31% too narrow, and HISS's and DD-PBE0's 12 and 15% off (root mean squares). What follows is of the same method in oxides of In, Ga and Zn alone. We found no measured thermodynamic level or formation energy of this defect in an amorphous film, so those and their trends with composition are unchecked. In crystalline ZnO, each method makes the vacancy deep, with no stable +1 charge, as is observed. Its filled level's depth there was 32% (1.0 eV) less than its absorption peak's energy in HSE06, which misses our bar of 0.8 eV, and 9 to 11% less in DD-PBE0 and HISS. With no bar set, 53 neutral vacancies' filled levels in amorphous InGaZnO₄ were compared with the mean optical depths of states in two sorts of transistor, which were put down to vacancies only by comparison with DFT. On average HSE06's were 17 and 31% too shallow, DD-PBE0's 36 and 13% too deep, and HISS's within 15%. HSE06's gap of amorphous InGaZnO₄ is 21% under measured ones, and DD-PBE0's and HISS's are 8 to 9% over.", "cell": {"atoms": "In50 Si10 O95", "side_Å": 12.83, "film's_density_g/cm³": 6.14}, "site": "cell 3, site 75 (In4), an O that was chosen at random, apart from its cell's others", "that_O_in_the_perfect_film": {"its_metals_(and_how_many_O_each_has)": "In at 2.12 Å (5 O), In at 2.20 Å (5 O), In at 2.21 Å (6 O), In at 2.23 Å (5 O)", "Bader_charge_e": -1.29, "electron's_potential_energy_over_the_mean_at_O_eV": -0.1, "atoms_within_3.5_Å_xyz": "O 0.00 0.00 0.00; In -0.93 1.79 -0.65; In -1.74 -1.34 -0.14; In 2.02 0.44 -0.78; In 0.66 -0.72 2.01; O 2.48 -0.22 1.13; O -1.40 -1.33 2.01; O -2.75 0.50 -0.49; O 1.29 2.52 -0.49; O -1.22 -1.45 -2.23; O 1.35 0.42 -2.80; O 2.29 -1.75 -1.52; In 0.73 -1.57 -2.87; O -0.23 2.41 2.37"}, "cell's_gap_eV": {"r²SCAN": 1.38, "HSE06": 2.37, "DD-PBE0": 3.3, "HISS": 3.31, "HSE06, relaxed": 2.46}, "calculated_static_permittivity_in_the_correction": 13.7, "charges": [{"charge": "+2", "starting_structures": "26", "has_settled_at_another_O_site": {"its_metals_(and_how_many_O_each_has)": "In at 2.07 Å (5 O), In at 2.08 Å (4 O), In at 2.13 Å (6 O)", "Bader_charge_e": -1.29, "electron's_potential_energy_over_the_mean_at_O_eV": 0.36}, "from_the_chosen_site_Å": 3.13, "film's_change": {"furthest_move": "O by 3.09 Å", "move_over_0.5_Å": "4 O", "bonds_broken": "5 In–O", "bonds_made": "6 In–O"}, "atoms_within_3.5_Å_xyz": "O -1.32 -0.70 -1.60; In -1.31 1.35 -1.37; In 0.73 0.02 2.21; In -0.69 -2.23 -0.18; O 0.89 -1.96 1.13; O 0.31 2.59 -0.92; O 2.63 0.14 1.36; O -2.25 2.02 0.35; O -0.05 2.06 2.30; O -1.27 -0.42 2.80; O -2.52 -1.94 0.66; In 2.93 -1.54 0.17", "formation_energy_eV": {"r²SCAN": 3.02, "HSE06": 3.06, "DD-PBE0": 3.89, "HISS": 4.07, "HSE06, relaxed": 3.14}, "of_which_the_images'_correction_in_r²SCAN_eV": 0.4, "a_lower_form_one_hop_away": {"hop": "the vacancy moves", "barrier_in_r²SCAN_eV": 0.6, "formation_energy_eV": {"r²SCAN": 2.49, "HSE06": 2.64, "DD-PBE0": 3.48, "HISS": 3.72, "HSE06, relaxed": 2.69}}, "formation_energy_at_the_chosen_site,_before_it_settles_eV": {"r²SCAN": 3.37, "HSE06": 3.39, "DD-PBE0": 4.22, "HISS": 4.36, "HSE06, relaxed": 3.46}}, {"charge": "+1", "starting_structures": "3, of which 2 gave electrons to the conduction band", "trapped_electrons": {"of_the_highest_filled_level": "In with 4 O has 18% (and gains 0.30 e), In with 5 O has 4% (and gains 0.11 e)", "closest_of_those_metals": "In–In at 3.42 Å, against 3.25 in the perfect film"}, "film's_change": {"furthest_move": "O by 0.43 Å"}, "trapped_electrons'_Kohn–Sham_level_eV": {"r²SCAN": -0.22, "HSE06": -0.53, "DD-PBE0": -1.28, "HISS": -0.83, "HSE06, relaxed": -0.73}, "formation_energy_eV": {"r²SCAN": 3.65, "HSE06": 3.57, "DD-PBE0": 4.03, "HISS": 4.33, "HSE06, relaxed": 3.59}, "of_which_the_images'_correction_in_r²SCAN_eV": 0.11}, {"charge": "0", "starting_structures": "35, of which 9 gave electrons to the conduction band", "trapped_electrons": {"of_the_highest_filled_level": "In with 4 O has 23% (and gains 0.71 e), In with 5 O has 5% (and gains 0.17 e)", "closest_of_those_metals": "In–In at 3.12 Å, against 3.25 in the perfect film"}, "film's_change": {"furthest_move": "O by 0.30 Å"}, "atoms_within_3.5_Å_xyz": "In -0.84 1.70 -0.65; In 2.04 0.51 -0.85; In -1.91 -1.36 -0.19; In 0.70 -0.76 2.13; O -1.33 -1.11 1.84; O 2.35 -0.22 1.05; O -1.16 -1.35 -2.18; O 1.40 2.56 -0.48; O -2.87 0.44 -0.55; O 1.38 0.43 -2.84; O 2.29 -1.72 -1.52; In 0.76 -1.57 -2.90; O -0.21 2.46 2.41", "trapped_electrons'_Kohn–Sham_level_eV": {"r²SCAN": -0.24, "HSE06": -0.61, "DD-PBE0": -1.37, "HISS": -0.92, "HSE06, relaxed": -0.79}, "formation_energy_eV": {"r²SCAN": 3.65, "HSE06": 3.37, "DD-PBE0": 3.45, "HISS": 3.84, "HSE06, relaxed": 3.35}, "a_lower_form_one_hop_away": {"hop": "the vacancy moves", "barrier_in_r²SCAN_eV": 0.53, "formation_energy_eV": {"r²SCAN": 3.39, "HSE06": 3.1, "DD-PBE0": 3.14, "HISS": 3.47, "HSE06, relaxed": 3.09}}}], "level_(+2/0)_from_the_conduction_edge_eV": {"r²SCAN": 0.31, "HSE06": 0.15, "DD-PBE0": -0.22, "HISS": -0.11, "HSE06, relaxed": 0.11}, "that_level_with_the_lower_forms_one_hop_away_eV": {"r²SCAN": 0.45, "HSE06": 0.23, "DD-PBE0": -0.17, "HISS": -0.13, "HSE06, relaxed": 0.2}, "stable_charge_at_the_conduction_edge,_before_any_hop": {"r²SCAN": "+2", "HSE06": "+2", "DD-PBE0": "0", "HISS": "0", "HSE06, relaxed": "+2"}, "those_methods_agree_on_it": false, "levels_with_every_charge_at_the_chosen_site_eV": {"(+2/0)": {"r²SCAN": 0.14, "HSE06": -0.01, "DD-PBE0": -0.39, "HISS": -0.26, "HSE06, relaxed": -0.05}, "(+2/+1)": {"r²SCAN": 0.28, "HSE06": 0.17, "DD-PBE0": -0.19, "HISS": -0.04, "HSE06, relaxed": 0.14}, "(+1/0)": {"r²SCAN": 0.0, "HSE06": -0.2, "DD-PBE0": -0.58, "HISS": -0.49, "HSE06, relaxed": -0.24}}, "correlation_energy_U_there,_the_second_electron's_level_less_the_first's_eV": {"r²SCAN": -0.28, "HSE06": -0.37, "DD-PBE0": -0.4, "HISS": -0.45, "HSE06, relaxed": -0.37}, "repeats": [{"method": "Exact exchange with RPA correlation in our DFT code, on r²SCAN's orbitals, with a screening cutoff of 200 eV and at the same k-point and structures. The program warns of so coarse a mesh, but in one InGaZnO₄ cell a 2×2×2 one moved a level and two barriers by under 0.01 eV (about 1% of a barrier). The gap and the edge are G₀W₀'s, on r²SCAN, with a 2×2×2 mesh and a screening cutoff of 100 eV, and the images' correction is r²SCAN's.", "cell's_gap_eV": 2.63, "level_(+2/0)_from_the_conduction_edge_eV": -0.2}], "notes": ["At charge +1, in r²SCAN and HSE06, the highest filled level lies over the conduction edge or within 0.6 eV of it, so in a larger cell the band may take its electrons.", "At charge 0, in r²SCAN, the highest filled level lies over the conduction edge or within 0.3 eV of it, so in a larger cell the band may take its electrons.", "At charge 0, r²SCAN's search found a way under 0.2 eV high on which it gives electrons to the conduction band."], "note_on_the_runs": "A run of rough relaxations has up to four, with the time of all and the steps of the longest.", "run_times": ["rough r²SCAN relaxations of a search, in our DFT code, 29 runs (154 to 155 atoms): 64 to 1,195 s each on 4 vCPUs (AMD EPYC, Intel Xeon).", "relaxations with a learned potential, and not DFT, 2 runs (154 atoms): 6 to 7 s each on one shared H100.", "r²SCAN relaxation and single point, in our DFT code, 6 runs (154 to 155 atoms): 192 to 418 s each on 8 vCPUs (AMD EPYC, Intel Xeon).", "single points in HSE06, DD-PBE0, HISS, with the search for lower states, in our DFT code, 4 runs (154 atoms): 945 to 3,531 s each on 16 vCPUs (AMD EPYC, Intel Xeon).", "HSE06 relaxation and single point, in our DFT code, 4 runs (154 atoms): 321 to 2,189 s each on 16 vCPUs (AMD EPYC, Intel Xeon).", "the molecule O₂ in each method, in our DFT code (2 atoms): 195 s on 8 vCPUs (AMD EPYC).", "r²SCAN force constants by finite differences, in our DFT code (155 atoms): 499 s on 8 vCPUs (Intel Xeon).", "single point with r²SCAN, then GW, in our DFT code (155 atoms): 35 s on one H100.", "single point with r²SCAN, then the RPA, in our DFT code, 2 runs (154 atoms): 86 to 87 s each on one H100.", "single points in HSE06, DD-PBE0, HISS, with the search for lower states, in our DFT code (155 atoms): 51 s on one H100.", "HSE06 relaxation and single point, in our DFT code (155 atoms): 26 s on one H100.", "single points in r²SCAN, HSE06, DD-PBE0, HISS, with the search for lower states, in our DFT code (155 atoms): 2,257 s on 32 vCPUs (AMD EPYC).", "single points in HSE06, with the search for lower states, in our DFT code (155 atoms): 869 s on 32 vCPUs (AMD EPYC)."]}